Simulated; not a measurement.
{"formula": "BaSi2P2", "space_group": "P4_2mc", "property": "point defect", "of": {"defect": "O on P's site"}, "method": {"name": "HSE06 supercell at one k-point, with the atoms held where r²SCAN left them after a search in PBEsol, and corrected for its size", "program": "VASP 6.6.1, with our DFT code for the band gap and the permittivities, and pydefect 0.10.1 for the correction"}, "notes": ["Charges from +1 to −1 were calculated, in a supercell of 60 atoms whose images lie 10.6 Å apart. There, at one mean-value k-point, away from Γ, VASP relaxed eleven defect structures with PBEsol, and then, with r²SCAN, the best at each charge that the defect held. A relaxation stops, often at its first step in the second functional, once it is predicted to gain under 4 meV more in the first or 8 meV in the second, and that gain is counted. One that runs out of steps may have up to 50 meV left. The size correction (after Kumagai and Oba) uses a static permittivity of 14.7 to 16.7 by axis.", "Only the nearest neighbours are listed, so longer bonds may be left out."], "values": {"host_band_gap_eV": 1.34, "stable_charges": [1, -1], "transition_levels": [{"charges": "+1/-1", "above_valence_band_eV": 1.15, "below_conduction_band_eV": 0.19}]}, "structure": {"cell": {"a": 7.509, "c": 8.347}, "sites": [["Ba", "2a", 0, 0, 0], ["Ba", "2c", 0, 0.5, 0.0302], ["Si", "4e", 0.1671, 0.5, 0.6136], ["Si", "4e", 0.3347, 0.5, 0.3704], ["P", "8f", 0.2382, 0.257, 0.7578]], "relaxed_in": "r²SCAN", "starting_structure": "a guess, made by putting other elements into another crystal's structure, and relaxing or resizing it with learned potentials"}, "ground_state": {"method": "r²SCAN", "program": "our DFT code", "energy_above_hull_meV_per_atom": 0, "magnetic_order": "none"}, "notes_on_the_results": {"notes": ["VASP then ran HSE06 on three of the defect's structures and on the perfect cell, with the atoms held. Those are the states that were stable in r²SCAN or might become so, and the hybrid hasn't tested any other charge. The valence-band top is the perfect cell's highest level, moved by r²SCAN's step from its k-point to the true top, and the gap of 1.3 eV is HSE06's by our DFT code.", "As the Fermi level rises through the gap, the defect's charge goes from +1 to −1. (+1/−1) lies 1.15 eV above the valence-band top and 0.19 eV below the conduction-band bottom. It takes more than one electron at once (negative U), and there the charge 0 lies 0.15 eV higher by a hydrogen-like estimate.", "Counting from the valence-band top, the study from r²SCAN's energies, in the same gap, has (+1/−1) at 1.08 eV.", "At a charge of +1, it has 2 Si at 1.74 Å, where P had 2 Si at 2.25 Å, and lies 0.7 Å off the site. At a charge of −1, it has 1 Si at 1.64 Å, where P had 2 Si at 2.25 Å (of which 1 Si is now 3.26 Å away), and lies 1.0 Å off the site.", "The remaining notes are on the crystal's structure and ground state.", "At its size, the gap in r²SCAN is typically 20 to 40% too narrow, by our tests, and can be under half the real one."], "on_the_method": {"known_error": "Twenty donors' levels were 0.13 eV from measured ones on average, but the eight deeper than 0.1 eV were 0.3 off and the worst 1.2."}}, "run_times": {"this_property": ["Our DFT code, r²SCAN single point (20 atoms, 3×3×3 k-mesh): 17 s on 4 vCPUs (Intel Xeon).", "Our DFT code, HSE06 single point with band energies (20 atoms, 32 k-points, bands at 2 k-points): 4.5 min on 16 vCPUs (Intel Xeon).", "Our DFT code, r²SCAN single point with band energies (20 atoms, 54 k-points, bands at 4 k-points): 25 s on 4 vCPUs (Intel Xeon).", "Our DFT code, r²SCAN DFPT Γ-point phonons, permittivity and Born charges with their ground state (20 atoms, 48 k-points, further k-points of its own for the field's response): 1.7 min on 16 vCPUs (AMD EPYC).", "pydefect, finite-size charge corrections, 12 runs: 2 to 3 s each on 4 vCPUs, summing to 26 s.", "Its runs, timed or not, include those on the perfect crystal, and the semilocal search for the defect's structures."]}}